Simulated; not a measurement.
{"formula": "NbMnRuIr", "space_group": "F-43m", "property": "magnetocrystalline anisotropy and orbital moments", "method": {"name": "r²SCAN with spin–orbit coupling, by second variation with a local stand-in for r²SCAN's exchange–correlation kernel in the spins' response", "program": "dft", "known_error": "We haven't tested its orbital moments against measurements."}, "notes": ["Orbital moments are means over a site's atoms, within atomic spheres, in second variation, and positive where parallel to the atom's spin.", "The finest k-mesh has 729 points, with 46 empty bands and a smearing of 0.1 eV.", "The remaining notes are on the crystal's structure and ground state.", "r²SCAN can give a metal moments that are too large, or that the real one lacks, and can choose the wrong order."], "structure": {"cell": {"a": 6.221}, "sites": [["Nb", "4a", 0, 0, 0], ["Mn", "4b", 0.5, 0.5, 0.5], ["Ru", "4c", 0.25, 0.25, 0.25], ["Ir", "4d", 0.75, 0.75, 0.75]], "relaxed_in": "r²SCAN", "starting_structure": "a calculated one from the Alexandria database"}, "values": {"anisotropy_constant_MJ_per_m3": null, "spin_magnetisation_T": 0.95, "orbital_moments_μB": {"spins along a": {"Nb": 0.005, "Mn": 0.021, "Ru": 0.015, "Ir": 0.03}}}, "ground_state": {"method": "r²SCAN", "program": "dft", "energy_above_hull_meV_per_atom": 0, "magnetic_order": "ferromagnetic"}, "notes_on_the_results": {"notes": ["Spin–orbit coupling is added to the collinear state by second variation. In r²SCAN the spin moments within atomic spheres are Mn 3.97, Ru 0.52, Ir 0.35 μB.", "The crystal and its order are cubic, so to second order in the coupling no direction is favoured. The fourth-order constant that is left isn't calculated. In a metal it is usually some hundredths of a MJ/m³, but can be much more where an atom has a large orbital moment."]}, "run_times": {"this_property": ["r²SCAN single point with force-theorem magnetic anisotropy (4 atoms, 9×9×9 k-mesh, spin-polarised): 26 s on 4 vCPUs (AMD EPYC)."]}}